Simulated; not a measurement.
{"formula": "Ge", "crystal": "Ge", "space_group": "Fd-3m", "property": "how much a point defect lowers the lattice thermal conductivity", "of": {"defect": "O on Ge's site", "site": "8a (0.125, 0.125, 0.125)", "charge": -2, "unpaired_electrons": 0, "guest's_distance_from_that_site_in_r²SCAN_Å": 1.23, "masses_amu": {"O": 16.0, "Ge": 72.6}, "1e20_per_cm3_as_percent_of_the_atoms": 0.23}, "series": ["Defects on Ge's site in Ge, at a charge of −2, as scatterers of heat", "O on Ge's site in Ge, at each charge, as a scatterer of heat", "O on Ge's site in different crystals, at a charge of −2, as a scatterer of heat"], "method": {"programs": "VASP 6.6.1 for the forces, phono3py 4.13 for three-phonon scattering and the Boltzmann equation, FourPhonon 1.3 for four-phonon scattering, and our own scripts for the sum over the three lowest branches, isotope scattering (by Tamura's formula), relaxations, force constants and T-matrix", "steps": ["The defect's spin and starting structure were taken from a separate search of ours in VASP, among several structures.", "It was relaxed in r²SCAN in supercells of 64 and 216 sites, and from r²SCAN's structure in HSE06 and in PBEsol in 64, each at that method's own lattice constants, in a uniform background charge. Since one k-point can distort a defect in the small supercell, r²SCAN relaxed it there with 4 symmetric ones, and the force that one alone then leaves was taken out of the other two methods' first relaxations. Its distances and stretching constants are given for the large supercell in r²SCAN, and for the small one in the other two.", "In each of those, force constants were calculated for the guest and its first neighbours, and for any far-moved or spin-bearing atoms and their neighbours, by moves of ±0.02 Å, with symmetry used for equivalent atoms. In r²SCAN's small supercell that was done for the nearest 19 atoms, out to about the second neighbours, and every method takes the outer ones' part from there. HSE06 and PBEsol take the change from the small supercell to the large one from r²SCAN. Further out, to about 11 Å, the change in the force constants comes from the defect's strain and the pure crystal's third-order constants.", "Each phonon's rate of scattering is the T-matrix's, which holds to all orders for one defect in an endless crystal (after Mingo and others, 2010). It's averaged over the defect's orientations, multiplied by the concentration, and added to the phonon's other rates. A rate that is given for a frequency is a weighted mean over the phonons within about 12% of it, each scaled to it as the fourth power (or within about 20% and as the square, for the pure crystal's). So near a sharp resonance it can be far from the rate at that very frequency. Mass and bonds interfere, so their separate parts don't add up to the whole. A resonance here is a frequency at which one scattering channel's phase shift rises through an odd multiple of π/2, where that channel scatters as strongly as it can. It may be sharp or very broad, and is counted only if the shift goes on by at least 0.1π before it falls back. The shifts are found with the crystal's spectrum smoothed over about 0.2% of its highest frequency, so a resonance that needs a sharper feature of that spectrum, such as a flat band's edge, isn't counted. In 200 tests on coarser grids of frequencies and wavevectors, 96% gave the same result within 3%. In the others the lowest resonance moved by up to 60%, or was found on only one grid.", "The pure crystal was relaxed in each method, at 0 K and with no thermal expansion. HSE06's was relaxed in r²SCAN with the hybrid's change in the forces and stress added, as found in a supercell of 64 atoms.", "Its harmonic force constants come from moving each atom by ±0.02 Å, in r²SCAN in a supercell of 216 atoms. HSE06's and PBEsol's are those, plus the method's own difference from r²SCAN in 64 atoms. Each supercell has one k-point, away from Γ, and a cutoff of 420 eV. The host's Ge has its d shell in the PAW core.", "Its third- and fourth-order constants were fitted to the forces in small, randomly shaken supercells, in r²SCAN and in PBEsol. HSE06 has no fit of its own. It takes r²SCAN's, with the third order multiplied by 1.01, the ratio of the two methods' cubic forces in one shaken supercell.", "The conductivity is the lattice's alone, with three-phonon, four-phonon and natural isotope scattering, and is a mean over directions unless one is named. Relaxation times were summed over a mesh of 29,791 wavevectors, except in the three lowest branches, which our own script summed over 6,000 distinct ones that crowd towards Γ. There the three- and four-phonon rates are interpolated, with the three-phonon ones near Γ calculated on meshes two and four times as fine. For longer waves than were calculated, both are taken to fall as the square of the frequency. What the full solution of the Boltzmann equation adds to the relaxation times' result was taken from a mesh of 9,261 wavevectors, and the tunnelling between branches was added."], "known_error": "This method missed our pass mark against measurements at 300 K. For 11 impurities that give few free carriers, r²SCAN's added thermal resistivity is typically off by a factor of 1.6, either way, where the mark was 1.5. The worst three are off by 2.5 to 3, and the conductivity itself typically by 22%. Of 21 pairs of their samples that differ clearly, 15 are in the right order. A twelfth impurity gave no result. It's much worse for dopants that give free carriers. For five in Si, 3C-SiC and GaN, the measured added resistivity is typically four times r²SCAN's, and can be far more, probably because the carriers' own scattering is left out. So these values aren't those of a crystal with that many free carriers. The change in the force constants is cut off beyond the nearest atoms, in every method alike. Against r²SCAN's own forces for a frozen sound wave, on ten dopants, that put the bonds' part of the scattering off by about 10% in the middle of the acoustic band, and by a typical factor of 1.5 (2.7 at worst) at the lowest frequencies tested, either way. Against published calculations of 12 defects, r²SCAN's added resistivity is within 40% for nine. For three shallow dopants it's about two to four times smaller than theirs, which we haven't explained."}, "results": {"r²SCAN": {"mean_conductivity_at_300_K_without_free_carriers_W_per_m_K": {"pure": 57.9, "1e17 per cm³": 57.6, "1e18 per cm³": 55.6, "1e19 per cm³": 44.6, "1e20 per cm³": 21.5, "1e21 per cm³": 6.31}, "defects_per_cm3_that_lower_it_by": {"a tenth": 3.1e+18, "half": 4.9e+19}, "with_1e20_defects_per_cm3": {"fall_at_300_K_percent": 63, "added_thermal_resistivity_at_300_K_m_K_per_kW": 29, "conductivity_at_300_K_with_part_of_the_scattering_W_per_m_K": {"the change of mass alone": 50.1, "the change of the bonds alone": 20.6}, "other_conductivities_W_per_m_K": {"at 200 K": {"pure": 90.7, "with_defects": 27.4}, "at 400 K": {"pure": 42.4, "with_defects": 18.0}, "at 600 K": {"pure": 27.0, "with_defects": 13.8}, "with boundaries that limit free paths to 20 nm, at 300 K": {"pure": 8.64, "with_defects": 5.6}, "with boundaries that limit free paths to 100 nm, at 300 K": {"pure": 19.9, "with_defects": 9.13}, "with boundaries that limit free paths to 1000 nm, at 300 K": {"pure": 37.5, "with_defects": 13.0}}, "below_which_half_of_the_heat_is_carried_by_relaxation_times_at_300_K": {"frequency_THz": {"pure": 1.7}, "free_path_nm": {"pure": 270}}, "mean_scattering_rates_of_phonons_at_300_K_per_ns": {"0.5 THz": {"by_their_mass_alone": 0.0064, "in_the_pure_crystal": 0.72}, "1 THz": {"by_their_mass_alone": 0.11, "in_the_pure_crystal": 3.2}, "1.5 THz": {"by_the_defects": 66, "by_their_mass_alone": 0.61, "by_their_bonds_alone": 77, "in_the_pure_crystal": 8.7}, "2 THz": {"by_the_defects": 110, "by_their_mass_alone": 3.6, "by_their_bonds_alone": 120}, "3 THz": {"by_the_defects": 99, "by_their_mass_alone": 23, "by_their_bonds_alone": 91, "in_the_pure_crystal": 58}, "4 THz": {"by_the_defects": 46, "by_their_mass_alone": 32, "by_their_bonds_alone": 85, "in_the_pure_crystal": 55}}}, "lowest_resonance": {"frequency_THz": 1.1}, "the_guest's_neighbours": [{"to": "2 Ge", "distance_Å": 1.83, "stretching_constant_eV_per_Å2": 13.7}, {"to": "1 Ge", "distance_Å": 2.88, "stretching_constant_eV_per_Å2": 0.2}, {"to": "1 Ge", "distance_Å": 3.07, "stretching_constant_eV_per_Å2": 0.4}, {"to": "2 Ge", "distance_Å": 3.22, "stretching_constant_eV_per_Å2": 0.7}], "Ge's_neighbours_in_the_pure_crystal": [{"to": "4 Ge", "distance_Å": 2.46, "stretching_constant_eV_per_Å2": 6.8}], "principal_stiffnesses_against_moving_that_atom_alone_eV_per_Å2": {"O": [0.5, 3.1, 29.1], "Ge in the pure crystal": [11.7, 11.7, 11.7]}}, "HSE06": {"no_result": "Relaxed in HSE06 with one k-point, an atom moved 0.68 Å from its place in r²SCAN. But with the effect of 4 symmetric k-points added, as found in r²SCAN, the structure that it reached lies 0.028 eV above its unrelaxed start. So that move is probably false, and no values are given."}, "PBEsol": {"mean_conductivity_at_300_K_without_free_carriers_W_per_m_K": {"pure": 48.4, "1e17 per cm³": 48.2, "1e18 per cm³": 46.0, "1e19 per cm³": 35.8, "1e20 per cm³": 16.9, "1e21 per cm³": 4.86}, "defects_per_cm3_that_lower_it_by": {"a tenth": 2.4e+18, "half": 4.1e+19}, "with_1e20_defects_per_cm3": {"fall_at_300_K_percent": 65, "added_thermal_resistivity_at_300_K_m_K_per_kW": 38, "conductivity_at_300_K_with_part_of_the_scattering_W_per_m_K": {"the change of mass alone": 43.0, "the change of the bonds alone": 16.3}, "other_conductivities_W_per_m_K": {"at 200 K": {"pure": 77.1, "with_defects": 21.5}, "at 400 K": {"pure": 35.0, "with_defects": 14.1}, "at 600 K": {"pure": 21.8, "with_defects": 10.6}, "with boundaries that limit free paths to 20 nm, at 300 K": {"pure": 7.3, "with_defects": 4.61}, "with boundaries that limit free paths to 100 nm, at 300 K": {"pure": 16.0, "with_defects": 7.12}, "with boundaries that limit free paths to 1000 nm, at 300 K": {"pure": 30.3, "with_defects": 10.0}}, "below_which_half_of_the_heat_is_carried_by_relaxation_times_at_300_K": {"frequency_THz": {"pure": 1.4}, "free_path_nm": {"pure": 370}}, "mean_scattering_rates_of_phonons_at_300_K_per_ns": {"0.5 THz": {"by_their_mass_alone": 0.0083, "in_the_pure_crystal": 0.77}, "1 THz": {"by_their_mass_alone": 0.14, "in_the_pure_crystal": 3.5}, "1.5 THz": {"by_the_defects": 200, "by_their_mass_alone": 0.93, "by_their_bonds_alone": 180, "in_the_pure_crystal": 12}, "2 THz": {"by_the_defects": 100, "by_their_mass_alone": 5.5, "by_their_bonds_alone": 110, "in_the_pure_crystal": 34}, "3 THz": {"by_the_defects": 91, "by_their_mass_alone": 28, "by_their_bonds_alone": 95, "in_the_pure_crystal": 80}, "4 THz": {"by_the_defects": 100, "by_their_mass_alone": 7.0, "by_their_bonds_alone": 66, "in_the_pure_crystal": 99}}}, "lowest_resonance": {"frequency_THz": 1.3}, "the_guest's_neighbours": [{"to": "2 Ge", "distance_Å": 1.87, "stretching_constant_eV_per_Å2": 10.5}, {"to": "1 Ge", "distance_Å": 2.73, "stretching_constant_eV_per_Å2": -0.2}, {"to": "2 Ge", "distance_Å": 3.11, "stretching_constant_eV_per_Å2": 0.6}, {"to": "1 Ge", "distance_Å": 3.15, "stretching_constant_eV_per_Å2": 0.4}], "Ge's_neighbours_in_the_pure_crystal": [{"to": "4 Ge", "distance_Å": 2.47, "stretching_constant_eV_per_Å2": 6.6}], "principal_stiffnesses_against_moving_that_atom_alone_eV_per_Å2": {"O": [0.9, 2.9, 22.4], "Ge in the pure crystal": [10.9, 10.9, 10.9]}}}, "structure": {"host": {"cell_in_Å": {"r²SCAN": {"a": 5.68}, "HSE06": {"a": 5.675}, "PBEsol": {"a": 5.701}}, "sites_in_r²SCAN": [["Ge", "8a", 0.125, 0.125, 0.125]], "origin_choice": 2, "starting_structure": "a measured one from the Crystallography Open Database"}, "the_guest's_place_in_r²SCAN_as_fractions_of_the_cell": [0.149, 0.149, 0.338], "nearby_atoms_in_r²SCAN_in_Å_from_the_guest_with_x_along_a_and_y_in_the_plane_of_a_and_b": [["O", 0.0, 0.0, 0.0], ["Ge", 1.12, -1.39, 0.39], ["Ge", -1.39, 1.13, 0.39], ["Ge", 1.03, 1.04, -2.48], ["Ge", -1.33, -1.32, -2.43], ["Ge", -0.09, 2.74, 1.69], ["Ge", 2.74, -0.09, 1.69], ["Ge", -3.0, -0.21, 1.66], ["Ge", -0.21, -3.0, 1.66], ["Ge", 1.31, 1.31, 3.1], ["Ge", -1.59, -1.59, 3.11], ["Ge", 2.61, 2.61, -1.32], ["Ge", -2.8, 2.53, -1.23], ["Ge", 2.53, -2.8, -1.23], ["Ge", 4.09, 1.32, 0.18], ["Ge", 1.32, 4.09, 0.18], ["Ge", -2.92, -2.92, -1.33]]}, "notes": {"on all the methods": ["These values are for this defect alone, spread at random, with no clusters or precipitates. The higher concentrations may be far more than the crystal can dissolve.", "A charged defect comes with free carriers or with other defects that balance its charge, and their own scattering is left out, as is any heat that carriers conduct. For a shallow dopant, the free carriers can scatter more than the dopant does.", "In r²SCAN the guest has moved 1.2 Å off the site of the Ge that it replaces, so it isn't a plain substitution, and is more like an interstitial beside a vacancy.", "Spin–orbit coupling is left out.", "In r²SCAN, the added resistivity at 1e20 per cm³ changes by 2.6% without the finest mesh of wavevectors, by relaxation times, and by 3% if the second neighbours' own force constants come from the strain alone.", "The pure crystal's band gap closes, or nearly so, at Γ in PBEsol. The supercells' k-points avoid Γ, and have a gap.", "The pure crystal's own force constants and scattering rates were calculated once beforehand, in 178 core-hours, which the runs below leave out.", "VASP prints its BRMIX warning once in a charged cell's first, rough run, since that starts from neutral atoms' density. That one is harmless."], "on r²SCAN": ["The guest is held so loosely that it would move by 0.38 Å (root mean square) along its softest direction at 300 K, against 0.08 Å in the pure crystal. Harmonic force constants describe that poorly, so these values are rough.", "Its highest filled level lies only 0.30 eV below the lowest empty one of that spin. The force constants are sensitive to that gap, and phonons may also scatter by exciting the electrons, which is left out.", "Left free, it lost some of the symmetry of r²SCAN's structure in the small supercell, but gained only 2 meV by that. The single k-point lacks that symmetry too and is the likely cause, so it was relaxed again with the symmetry held, and that is the structure used."], "on PBEsol": ["The guest is held so loosely that it would move by 0.21 Å (root mean square) along its softest direction at 300 K, against 0.09 Å in the pure crystal. Harmonic force constants describe that poorly, so these values are rough.", "Force constants that should be equal differ from their mean by up to 0.38 eV/Å², or 3.5% of a host atom's stiffness, so they are rough.", "Its highest filled level lies only 0.10 eV below the lowest empty one of that spin. The force constants are sensitive to that gap, and phonons may also scatter by exciting the electrons, which is left out.", "Relaxed with one k-point, it left r²SCAN's structure. So it was relaxed again with 4 symmetric ones, from both structures. The lower result is used, or that from r²SCAN's if they lie within 3 meV. That structure lies within 0.16 Å of r²SCAN's."]}, "run_times": ["r²SCAN relaxation in VASP, 7 runs (64 to 216 atoms): 99 to 1,875 s each on 32 vCPUs (AMD EPYC, Intel Xeon).", "r²SCAN relaxation in VASP, 2 runs (64 atoms): 85 to 91 s each on 16 vCPUs (AMD EPYC, Intel Xeon).", "r²SCAN force constants in VASP, 3 runs (64 atoms): 328 to 2,885 s each on 16 vCPUs (AMD EPYC).", "the change in the force constants, and the supercell's stability, 9 runs: 1 to 3 s each on 4 vCPUs (AMD EPYC, Intel Xeon).", "r²SCAN force constants in VASP, 11 runs (216 atoms): 1,034 to 4,260 s each on 32 vCPUs (AMD EPYC, Intel Xeon).", "the T-matrix, and the Boltzmann equation in phono3py, 3 runs: 281 to 358 s each on 16 vCPUs (AMD EPYC, Intel Xeon).", "the scattering's phase shifts, for any resonances, 3 runs: 61 to 75 s each on 16 vCPUs (AMD EPYC, Intel Xeon).", "HSE06 relaxation in VASP, 5 runs (64 atoms): 208 to 1,631 s each on 16 vCPUs (AMD EPYC, Intel Xeon).", "HSE06 force constants in VASP, 3 runs (64 atoms): 2,094 to 4,175 s each on 16 vCPUs (AMD EPYC).", "PBEsol relaxation in VASP, 5 runs (64 atoms): 50 to 395 s each on 16 vCPUs (AMD EPYC).", "PBEsol force constants in VASP, 3 runs (64 atoms): 248 to 1,060 s each on 16 vCPUs (AMD EPYC, Intel Xeon).", "PBEsol relaxation in VASP, 3 runs (64 atoms): 179 to 519 s each on 32 vCPUs (AMD EPYC, Intel Xeon)."]}